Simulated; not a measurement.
{"formula": "Ca16Si17N34", "space_group": "F-43m", "property": "electric field gradients and quadrupole couplings", "method": {"name": "r²SCAN", "program": "dft", "known_error": "In our tests on 74 crystals, none a known magnet or with a U, 83 quadrupole couplings lay typically 10% from the measured ones, but small ones can be far off, and in four salts with nearly degenerate d orbitals Fe's Mössbauer splittings were mostly 1.6 to 3 times too large."}, "notes": ["The gradients are for atoms at rest. Vzz is the tensor's principal value of largest size. A coupling is the size of eQVzz/h, for the isotope's tabulated quadrupole moment Q (Stone, IAEA, INDC(NDS)-0833, 2021). A site's number counts its element's sites in the structure's order.", "The gradients are those of the magnetic state, whose order, uneven filling of the orbitals or slight distortion can give a site a gradient or an asymmetry that the structure's symmetry forbids. Where it makes a site's atoms differ, the largest is given. An NQR line leaves out the hyperfine field of that order, which would split it."], "caution": "The crystal's structure or ground state is in some doubt; see the notes after the results.", "values": {"sites": {"Ca1": {"Vzz_1e21_V_per_m2": -0.76, "asymmetry": 0.0, "isotope": "43Ca", "quadrupole_coupling_size_MHz": 0.75, "highest_NQR_line_MHz": 0.161}, "Ca2": {"Vzz_1e21_V_per_m2": 3.42, "asymmetry": 0.07, "isotope": "43Ca", "quadrupole_coupling_size_MHz": 3.38, "highest_NQR_line_MHz": 0.723}, "Ca3": {"Vzz_1e21_V_per_m2": -1.04, "asymmetry": 0.04, "isotope": "43Ca", "quadrupole_coupling_size_MHz": 1.03, "highest_NQR_line_MHz": 0.22}, "Si1": {"Vzz_1e21_V_per_m2": 0.0}, "Si2": {"Vzz_1e21_V_per_m2": -0.75, "asymmetry": 0.0}, "Si3": {"Vzz_1e21_V_per_m2": 4.59, "asymmetry": 0.0}, "Si4": {"Vzz_1e21_V_per_m2": -3.35, "asymmetry": 0.0}, "Si5": {"Vzz_1e21_V_per_m2": 6.49, "asymmetry": 0.0}, "N1": {"Vzz_1e21_V_per_m2": 0.0}, "N2": {"Vzz_1e21_V_per_m2": 0.0}, "N3": {"Vzz_1e21_V_per_m2": 3.43, "asymmetry": 0.0, "Vzz_axis": "along ⟨111⟩ (towards a neighbouring Si)", "isotope": "14N", "quadrupole_coupling_size_MHz": 1.7, "highest_NQR_line_MHz": 1.27}, "N4": {"Vzz_1e21_V_per_m2": -1.84, "asymmetry": 0.0, "Vzz_axis": "along ⟨111⟩ (towards a neighbouring Si)", "isotope": "14N", "quadrupole_coupling_size_MHz": 0.908, "highest_NQR_line_MHz": 0.681}, "N5": {"Vzz_1e21_V_per_m2": 2.48, "asymmetry": 0.13, "Vzz_axis": "at 29° to its shortest bond (to Si)", "isotope": "14N", "quadrupole_coupling_size_MHz": 1.22, "highest_NQR_line_MHz": 0.959}, "N6": {"Vzz_1e21_V_per_m2": -1.08, "asymmetry": 0.38, "Vzz_axis": "at 60° to its shortest bond (to Si)", "isotope": "14N", "quadrupole_coupling_size_MHz": 0.532, "highest_NQR_line_MHz": 0.45}}}, "structure": {"cell": {"a": 14.994}, "sites": [["Ca", "16e", 0.4229, 0.4229, 0.4229], ["Ca", "24f", 0.2117, 0, 0], ["Ca", "24g", 0.503, 0.25, 0.25], ["Si", "4a", 0, 0, 0], ["Si", "16e", 0.1346, 0.1346, 0.1346], ["Si", "16e", 0.3196, 0.3196, 0.3196], ["Si", "16e", 0.6366, 0.6366, 0.6366], ["Si", "16e", 0.8224, 0.8224, 0.8224], ["N", "4c", 0.25, 0.25, 0.25], ["N", "4d", 0.75, 0.75, 0.75], ["N", "16e", 0.0682, 0.0682, 0.0682], ["N", "16e", 0.5728, 0.5728, 0.5728], ["N", "48h", 0.1161, 0.1161, 0.2493], ["N", "48h", 0.1157, 0.1157, 0.75]], "relaxed_in": "r²SCAN", "starting_structure": "a calculated one from the Materials Project"}, "ground_state": {"method": "r²SCAN", "program": "dft", "energy_above_hull_meV_per_atom": 48, "magnetic_order": "ferromagnetic"}, "notes_on_the_results": {"notes": ["By Löwdin's projections, N3's p orbital along the axis of Vzz holds 1.40 electrons, and the two across it 1.60 each on average; N4's p orbital along the axis of Vzz holds 1.48 electrons, and the two across it 1.47 each on average; N5's p orbital along the axis of Vzz holds 1.40 electrons, and the two across it 1.57 each on average. These counts move charge from anions to cations, so they compare only between sites with like neighbours, and to about 0.03 electron. In our tests an imbalance of under 0.2 electron followed the gradient poorly.", "At Ca1, Ca2, Ca3, Si2, Si3, Si4 and Si5, a coarser mesh of k-points may change the gradient by up to a quarter, or by 0.04 × 10²¹ V/m² where it is small.", "The remaining notes are on the crystal's structure and ground state.", "DFT often gives a metal weak moments that the real one lacks, so this one's may not be real.", "The ground state's Fermi level lies about 0.4 eV below a gap of about 3.0 eV, with 2 holes between them for every 67 atoms. A functional without exact exchange, or a high symmetry, can spread out a carrier that the real crystal traps."]}, "run_times": {"this_property": ["r²SCAN single point with electric field gradients, 2 runs (67 atoms, spin-polarised): 84 s (4×4×4 k-mesh) and 1.7 min (5×5×5 k-mesh) on 16 vCPUs (AMD EPYC).", "r²SCAN single point (67 atoms, 5×5×5 k-mesh, spin-polarised): 3.7 min on 16 vCPUs (Intel Xeon).", "Together these used 1.8 vCPU-hours."]}}